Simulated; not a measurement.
{"formula": "Zn2P2S6", "space_group": "P-1", "property": "electric field gradients and quadrupole couplings", "method": {"name": "r²SCAN+rVV10", "program": "dft", "known_error": "In our tests on 74 crystals, 83 quadrupole couplings of various elements lay typically 10% from the measured ones, and within 25% four times in five, though small ones can be far off."}, "notes": ["The gradients are for atoms at rest. Vzz is the tensor's principal value of largest size. A coupling is the size of eQVzz/h, for the isotope's tabulated quadrupole moment Q (Stone, IAEA, INDC(NDS)-0833, 2021). A site's number counts its element's sites in the structure's order.", "The remaining notes are on the crystal's structure and ground state.", "The gap in r²SCAN+rVV10 is typically 20 to 30% too narrow, by our tests."], "caution": "Some of these results are doubtful; see the notes after them.", "values": {"sites": {"Zn": {"Vzz_1e21_V_per_m2": 3.93, "asymmetry": 0.83, "Vzz_axis": "at 85° to its shortest bond (to S)", "isotope": "67Zn", "quadrupole_coupling_size_MHz": 11.6, "highest_NQR_line_MHz": 3.15}, "P": {"Vzz_1e21_V_per_m2": 1.69, "asymmetry": 0.41}, "S1": {"Vzz_1e21_V_per_m2": 17.5, "asymmetry": 0.68, "isotope": "33S", "quadrupole_coupling_size_MHz": 29.3, "highest_NQR_line_MHz": 15.7}, "S2": {"Vzz_1e21_V_per_m2": 17.6, "asymmetry": 0.53, "isotope": "33S", "quadrupole_coupling_size_MHz": 29.5, "highest_NQR_line_MHz": 15.4}, "S3": {"Vzz_1e21_V_per_m2": 16.0, "asymmetry": 0.29, "isotope": "33S", "quadrupole_coupling_size_MHz": 26.9, "highest_NQR_line_MHz": 13.6}}}, "structure": {"cell": {"a": 5.964, "b": 6.075, "c": 7.211, "alpha": 99.45, "beta": 104.28, "gamma": 118.54}, "sites": [["Zn", "2i", 0.1631, 0.2561, 0.3784], ["P", "2i", 0.4621, 0.9334, 0.3346], ["S", "2i", 0.0854, 0.854, 0.19], ["S", "2i", 0.2476, 0.7691, 0.7253], ["S", "2i", 0.5046, 0.3922, 0.7094]], "relaxed_in": "r²SCAN+rVV10", "starting_structure": "a calculated one from the Alexandria database"}, "ground_state": {"method": "r²SCAN+rVV10", "program": "dft", "energy_above_hull_meV_per_atom": 1, "magnetic_order": "none"}, "notes_on_the_results": {"notes": ["Where the asymmetry is near 1, Vzz's sign and axis say little."]}, "run_times": {"this_property": ["r²SCAN+rVV10 single point with electric field gradients (10 atoms, 210 k-points): 10 s on 16 vCPUs (AMD EPYC)."]}}